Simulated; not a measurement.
{"formula": "HfO2", "space_group": "P2_1/c", "property": "relaxed structure and ground state", "method": {"name": "optB88-vdW", "program": "VASP 6.6.1", "in_general": "The crystal is relaxed with density functional theory in VASP, a plane-wave PAW code, using optB88-vdW, a nonlocal van der Waals functional, with spin. DFT starts from a learned potential's guess (PET-MAD or PET-OMat) where that lies near the starting structure, and from the starting structure too where the guess goes far. A few collinear magnetic orders are tried wherever a moment survives, and the relaxation keeps the starting symmetry unless such an order lowers it. All this is at 0 K, for perfectly ordered crystals, without zero-point energy, spin–orbit coupling or a Hubbard U. VASP gives the energies, forces and stresses, and our own optimiser moves the atoms and the cell, with the stress corrected for the finite cutoff."}, "structure": {"cell": {"a": 5.132, "b": 5.207, "c": 5.312, "beta": 99.43}, "sites": [["Hf", "4e", 0.2234, 0.0419, 0.2921], ["O", "4e", 0.053, 0.7418, 0.5202], ["O", "4e", 0.4285, 0.1633, 0.6586]], "relaxed_in": "optB88-vdW", "starting_structure": "a measured one from the Crystallography Open Database", "before_relaxation": {"space_group": "P2_1/c", "cell": {"a": 5.118, "b": 5.186, "c": 5.284, "beta": 99.35}, "sites": [["Hf", "4e", 0.2245, 0.0397, 0.292], ["O", "4e", 0.0513, 0.7419, 0.5199], ["O", "4e", 0.4258, 0.1684, 0.6533]]}}, "values": {"volume_Å3_per_atom": 11.67, "density_g_per_cm3": 9.98, "formation_energy_eV_per_atom": -3.796, "band_gap_eV": 4.0, "least_direct_gap_eV": 4.07, "magnetic_order": "none"}, "measured": ["Measured at an unlisted temperature: a = 5.118 Å, b = 5.186 Å, c = 5.284 Å and β = 99.35° (Journal of Solid State Chemistry 179, 512, 2006; COD 1528988). The relaxed volume is 1.2% larger. In the measured cell, the relaxed fractional coordinates put every atom within 0.04 Å of its measured place."], "notes_on_the_results": {"notes": ["Relaxed HfO₂: space group P2_1/c, 12 atoms in the primitive cell, 11.67 Å³ per atom, 9.98 g/cm³", "Neighbours: Hf has 7 O at 2.05 to 2.25 Å. O1 has 4 Hf at 2.15 to 2.25 Å. O2 has 3 Hf (1 at 2.05, 1 at 2.06 and 1 at 2.15 Å). The shortest Hf–Hf distance is 3.33 Å.", "Formation energy: −3.796 eV per atom, from hcp Hf (space group P6_3/mmc) and O₂ molecules.", "Magnetism: no moments survive from a start with parallel spins.", "Band gap (optB88-vdW): 4.00 eV, indirect, from Γ to the zone-boundary point k = (0.5, 0, 0). The least direct gap is 4.07 eV, at a point near k = (0.46, 0, 0.12). Here k is in the reciprocal axes of the conventional cell."]}, "run_times": {"this_calculation": ["VASP, optB88-vdW single point, 2 runs (12 atoms): 43 s (36 k-points, spin-polarised, light settings) and 1.7 min (144 k-points) on 16 vCPUs.", "The learned potential PET-OMat, finite-difference Hessian to precondition DFT's relaxation (12 atoms): 11 s on 4 vCPUs (AMD EPYC).", "VASP, optB88-vdW relaxation (12 atoms, 36 k-points, 4 steps): 2.6 min on 16 vCPUs (AMD EPYC).", "VASP, optB88-vdW single point with band energies (12 atoms, 72 k-points, bands at 219 k-points): 4.6 min on 16 vCPUs (AMD EPYC).", "Together these used 2.6 vCPU-hours."]}}